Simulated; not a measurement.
{"formula": "Zr6C3O2N", "space_group": "C2/m", "property": "electric field gradients and quadrupole couplings", "method": {"name": "r²SCAN", "program": "dft", "known_error": "In our tests on 74 crystals, 83 quadrupole couplings of various elements lay typically 10% from the measured ones, and within 25% four times in five, though small ones can be far off."}, "notes": ["The gradients are for atoms at rest. Vzz is the tensor's principal value of largest size. A coupling is the size of eQVzz/h, for the isotope's tabulated quadrupole moment Q (Stone, IAEA, INDC(NDS)-0833, 2021). A site's number counts its element's sites in the structure's order."], "caution": "Some of these results are doubtful; see the notes after them.", "values": {"sites": {"Zr1": {"Vzz_1e21_V_per_m2": -5.72, "asymmetry": 0.33, "isotope": "91Zr", "quadrupole_coupling_size_MHz": 24.3, "highest_NQR_line_MHz": 7.15}, "Zr2": {"Vzz_1e21_V_per_m2": -5.54, "asymmetry": 0.45, "isotope": "91Zr", "quadrupole_coupling_size_MHz": 23.6, "highest_NQR_line_MHz": 6.81}, "C1": {"Vzz_1e21_V_per_m2": 0.83, "asymmetry": 0.06}, "C2": {"Vzz_1e21_V_per_m2": -0.47, "asymmetry": 0.99}, "O": {"Vzz_1e21_V_per_m2": -0.83, "asymmetry": 0.28, "isotope": "17O", "quadrupole_coupling_size_MHz": 0.516, "highest_NQR_line_MHz": 0.152}, "N": {"Vzz_1e21_V_per_m2": -0.82, "asymmetry": 0.32, "Vzz_axis": "at 47° to its shortest bond (to Zr)", "isotope": "14N", "quadrupole_coupling_size_MHz": 0.407, "highest_NQR_line_MHz": 0.337}}}, "structure": {"cell": {"a": 5.687, "b": 9.864, "c": 5.727, "beta": 109.37}, "sites": [["Zr", "4i", 0.2634, 0, 0.7599], ["Zr", "8j", 0.2497, 0.1619, 0.2346], ["C", "2a", 0, 0, 0], ["C", "4g", 0, 0.3331, 0], ["O", "4h", 0, 0.1666, 0.5], ["N", "2d", 0, 0.5, 0.5]], "relaxed_in": "r²SCAN", "starting_structure": "a calculated one from the Alexandria database"}, "ground_state": {"method": "r²SCAN", "program": "dft", "energy_above_hull_meV_per_atom": 14, "magnetic_order": "none"}, "notes_on_the_results": {"notes": ["By Löwdin's projections, N's p orbital along the axis of Vzz holds 1.43 electrons, and the two across it 1.42 each on average. These counts move charge from anions to cations, so they compare only between sites with like neighbours, and to about 0.03 electron. In our tests an imbalance of under 0.2 electron followed the gradient poorly.", "At Zr1, Zr2, C1, C2 and O, a coarser mesh of k-points may change the gradient by up to a quarter, or by 0.04 × 10²¹ V/m² where it is small.", "Where the asymmetry is near 1, Vzz's sign and axis say little."]}, "run_times": {"this_property": ["r²SCAN single point with electric field gradients, 2 runs (12 atoms): 9 s (576 k-points) and 18 s (11×11×11 k-mesh) on 16 vCPUs (AMD EPYC).", "r²SCAN single point (12 atoms, 576 k-points): 15 s on 16 vCPUs (AMD EPYC).", "Together these used 11 vCPU-minutes."]}}